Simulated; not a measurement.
{"formula": "Fe3Sn2", "space_group": "R-3m", "property": "relaxed structure and ground state", "method": {"name": "vdW-DF-cx", "program": "VASP 6.6.1", "in_general": "The crystal is relaxed with density functional theory in VASP, a plane-wave PAW code, using vdW-DF-cx, a nonlocal van der Waals functional, with spin. DFT starts from a learned potential's guess (PET-MAD or PET-OMat) where that lies near the starting structure, and from the starting structure too where the guess goes far. A few collinear magnetic orders are tried wherever a moment survives, and the relaxation keeps the starting symmetry unless such an order lowers it. All this is at 0 K, for perfectly ordered crystals, without zero-point energy, spin–orbit coupling or a Hubbard U. VASP gives the energies, forces and stresses, and our own optimiser moves the atoms and the cell, with the stress corrected for the finite cutoff.", "caveats": ["This functional's exchange is a GGA's, which makes a magnetic insulator's gap far too narrow, or closes it. In our test rev-vdW-DF2 gave NiCl₂ 1.0 eV, where HSE06 gave 4.2."]}, "notes": ["This functional's exchange is a GGA's, which makes a magnetic insulator's gap far too narrow, or closes it. In our test rev-vdW-DF2 gave NiCl₂ 1.0 eV, where HSE06 gave 4.2."], "structure": {"cell": {"a": 5.261, "c": 19.47}, "sites": [["Fe", "18h", 0.1601, 0.8399, 0.4473], ["Sn", "6c", 0, 0, 0.1039], ["Sn", "6c", 0, 0, 0.3309]], "relaxed_in": "vdW-DF-cx", "starting_structure": "a calculated one from the Materials Project", "before_relaxation": {"space_group": "R-3m", "cell": {"a": 5.327, "c": 20.003}, "sites": [["Fe", "18h", 0.1595, 0.8405, 0.4469], ["Sn", "6c", 0, 0, 0.1046], ["Sn", "6c", 0, 0, 0.3303]]}}, "values": {"volume_Å3_per_atom": 15.56, "density_g_per_cm3": 8.65, "formation_energy_eV_per_atom": -0.014, "band_gap_eV": 0.0, "magnetic_order": "ferromagnetic", "net_spin_moment_μB_per_formula_unit": 6.06, "largest_atomic_spin_moment_μB": 2.11}, "notes_on_the_results": {"notes": ["Relaxed Fe₃Sn₂: space group R-3m, 10 atoms in the primitive cell, 15.56 Å³ per atom, 8.65 g/cm³", "Neighbours: Fe has 6 Fe (2 at 2.52, 2 at 2.53 and 2 at 2.73 Å) and 5 Sn at 2.64 to 2.75 Å. Sn1 has 9 Fe (6 at 2.64 and 3 at 2.75 Å). Sn2 has 6 Fe (3 at 2.68 and 3 at 2.69 Å) and 3 Sn at 3.04 Å.", "Formation energy: −0.014 eV per atom, from ferromagnetic bcc Fe (space group Im-3m) and white Sn (space group I4_1/amd; vdW-DF-cx puts this form 56 meV per atom lower than grey Sn).", "Magnetism: ferromagnetic, with a net moment of 6.06 μB per formula unit (μ₀M = 0.908 T). The moments within atomic spheres, whose radii are about 0.4 of each atom's shortest bond and so grow with it, are Fe 2.11, Sn1 −0.08, Sn2 −0.06 μB.", "This is the lowest state found from 16 collinear starts. On the structure relaxed from parallel spins, rougher runs with fewer k-points give the states these energies in meV per Fe, by the share of Fe–Fe pairs that are opposed: parallel, 0; none at 2.52 Å, none at 2.73 Å and all at 4.44 Å, +16.4; none at 2.52 Å, 2/3 at 2.73 Å and 1/3 at 4.44 Å, +85; none at 2.52 Å, 2/3 at 2.73 Å and 2/3 at 4.44 Å, +96. With each relaxed and with the full k-points, the best other state lies 14.7 meV per Fe higher. The list leaves out further states, from +123 up.", "Band gap (vdW-DF-cx): none, so it is a metal. The density of states at the Fermi level, averaged over about 0.1 eV, is 0.45 per eV per atom. Its spin polarisation is 40%, in favour of the majority spin."]}, "run_times": {"this_calculation": ["VASP, vdW-DF-cx single point, 13 runs (10 atoms): from 84 s (36 k-points, spin-polarised, light settings) to 44 min (196 k-points, spin-polarised, light settings) on 16 vCPUs (AMD EPYC), summing to 86 min.", "VASP, vdW-DF-cx single point, 8 runs (20 atoms, spin-polarised): from 5.6 min (98 k-points, light settings) to 13 min (169 k-points) on 32 vCPUs, summing to 78 min.", "The learned potential PET-OMat, finite-difference Hessian to precondition DFT's relaxation, 3 runs: from 7 s to 10 s (both of those: 10 atoms) on 4 vCPUs, summing to 27 s.", "VASP, vdW-DF-cx relaxation, 2 runs (10 atoms, 196 k-points, spin-polarised): 17 min (6 steps) and 33 min (5 steps) on 16 vCPUs (AMD EPYC).", "VASP, vdW-DF-cx relaxation (20 atoms, 100 k-points, spin-polarised, 3 steps): 24 min on 32 vCPUs (AMD EPYC).", "VASP, vdW-DF-cx single point with band energies (10 atoms, 338 k-points, bands at 90 k-points, spin-polarised): 12 min on 16 vCPUs (AMD EPYC).", "Together these used 94 vCPU-hours."]}}